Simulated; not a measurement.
{"formula": "MgC2S2O6F6", "space_group": "R-3", "property": "electronic permittivity and Born charges", "method": {"name": "HSE06 perturbation theory, with the ions held, on the structure from r²SCAN+rVV10", "program": "dft", "known_error": "In our tests of HSE06 on 19 crystals without moments, the electronic permittivity was typically 2% from the measured one, and at worst 35% too low."}, "notes": ["The indices and the reflectance, at normal incidence, hold well below the gap and above the vibrations, and the polarisability is by Clausius and Mossotti's relation. A single permittivity is a mean over directions, and the single index and the reflectance follow from the mean electronic permittivity. The principal indices are listed lowest first, and the birefringence is their spread.", "Tensors have x along a and y in the plane of a and b, and a Born tensor is that of the atom at its site's listed position, with a row for each direction of the field.", "The structure's stability wasn't tested in HSE06.", "The remaining notes are on the crystal's structure and ground state.", "The gap in r²SCAN+rVV10 is typically 20 to 30% too narrow, by our tests."], "structure": {"cell": {"a": 4.942, "c": 30.427}, "sites": [["Mg", "3a", 0, 0, 0], ["C", "6c", 0, 0, 0.2211], ["S", "6c", 0, 0, 0.2817], ["O", "18f", 0.0301, 0.4039, 0.3734], ["F", "18f", 0.0294, 0.2671, 0.2066]], "relaxed_in": "r²SCAN+rVV10", "starting_structure": "a calculated one from the Materials Cloud three-dimensional crystals database, as copied in the data set Massive Atomic Diversity"}, "values": {"electronic_permittivity": 2.08, "refractive_index": 1.44, "principal_refractive_indices": [1.434, 1.444, 1.444], "birefringence": 0.011, "reflectance_below_the_gap": 0.033, "electronic_polarisability_Å3_per_formula_unit": 13.5, "electronic_permittivity_tensor": [[2.09, 0, 0], [0, 2.09, 0], [0, 0, 2.06]], "born_charges_e": [{"site": "Mg", "mean": 2.3, "tensor": [[2.45, -0.36, 0], [0.36, 2.45, 0], [0, 0, 2.01]]}, {"site": "C", "mean": 1.9, "tensor": [[1.86, 0.01, 0], [-0.01, 1.86, 0], [0, 0, 1.98]]}, {"site": "S", "mean": 2.85, "tensor": [[3.21, 0.17, 0], [-0.17, 3.21, 0], [0, 0, 2.14]]}, {"site": "O", "mean": -1.3, "tensor": [[-1.44, -0.53, -0.36], [-0.54, -1.44, -0.32], [-0.38, -0.37, -1.03]]}, {"site": "F", "mean": -0.67, "tensor": [[-0.43, 0.27, -0.16], [0.27, -0.89, 0.35], [-0.14, 0.3, -0.68]]}]}, "ground_state": {"method": "r²SCAN+rVV10", "program": "dft", "energy_above_hull_meV_per_atom": 144, "magnetic_order": "none"}, "run_times": {"this_property": ["HSE06 single point (17 atoms, 16 k-points): 15 s on 16 vCPUs (AMD EPYC).", "HSE06 DFPT permittivity and Born charges with their ground state (17 atoms, 16 k-points): 4.1 min on 16 vCPUs (AMD EPYC).", "Together these used 69 vCPU-minutes."]}}